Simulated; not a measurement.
{"formula": "La3InO6", "space_group": "Cmc2_1", "property": "Seebeck coefficient against doping and temperature", "of": {"carriers": "holes"}, "method": {"name": "Boltzmann equation at a constant relaxation time, on HSE06's bands with spin–orbit coupling, as our own script fitted them to its levels and r²SCAN's", "program": "The DFT code and BoltzTraP2 26.3.1"}, "notes": ["BoltzTraP2 interpolated the bands from 109 k-points that symmetry leaves distinct, and misses further points near the edges by about 2 meV.", "Each mass is that of one parabolic band with as many holes and the same conductivity or Seebeck coefficient.", "The values without an axis are for grains of all orientations side by side.", "While one sign of carrier conducts, the coefficient depends on how the relaxation time changes with energy, and not on its length. The second set of values has scattering in proportion to the density of states, which in doped crystals missed measurements by more, nearly always falling short, and sometimes had the wrong sign.", "Doping only moves the Fermi level in the static crystal's bands, which is crude at 10²¹ per cm³. Phonon drag and polarons are left out, and whether the crystal can be so doped or so heated isn't calculated.", "The remaining notes are on the crystal's structure and ground state.", "The gap in r²SCAN is typically 20 to 30% too narrow, by our tests."], "caution": "Some of these results are doubtful; see the notes after them.", "values": {"net_doping_per_cm3": [1e+18, 1e+19, 1e+20, 1e+21], "seebeck_coefficient_microvolt_per_K": {"300 K": [668, 470, 277, 113], "600 K": [762, 563, 366, 176], "900 K": [810, 612, 414, 220]}, "seebeck_coefficient_with_scattering_by_density_of_states_microvolt_per_K": {"300 K": [592, 394, 201, 48], "600 K": [694, 495, 298, 113], "900 K": [751, 553, 355, 162]}, "seebeck_coefficient_by_axis_microvolt_per_K": {"a": {"300 K": [729, 531, 341, 180], "600 K": [823, 624, 426, 230], "900 K": [860, 662, 464, 266]}, "b": {"300 K": [633, 435, 239, 74], "600 K": [738, 540, 343, 162], "900 K": [803, 605, 408, 218]}, "c": {"300 K": [680, 482, 289, 115], "600 K": [758, 560, 362, 168], "900 K": [798, 600, 402, 205]}}, "conductivity_over_relaxation_time_1e18_per_ohm_m_s": {"300 K": [0.0085, 0.085, 0.82, 6.2], "600 K": [0.0051, 0.051, 0.5, 4.3], "900 K": [0.0034, 0.034, 0.34, 3.1]}, "conductivity_over_relaxation_time_by_axis_1e18_per_ohm_m_s": {"a": {"300 K": [0.002, 0.02, 0.2, 2.2], "600 K": [0.002, 0.02, 0.2, 2.0], "900 K": [0.0018, 0.018, 0.18, 1.7]}, "b": {"300 K": [0.0086, 0.086, 0.8, 4.3], "600 K": [0.0039, 0.039, 0.38, 2.9], "900 K": [0.0025, 0.025, 0.24, 2.1]}, "c": {"300 K": [0.015, 0.15, 1.5, 12], "600 K": [0.0092, 0.092, 0.91, 7.8], "900 K": [0.006, 0.06, 0.59, 5.3]}}, "fermi_level_below_the_valence_band_top_eV": {"300 K": [-0.14, -0.08, -0.02, 0.06], "600 K": [-0.35, -0.23, -0.11, 0.02], "900 K": [-0.59, -0.41, -0.23, -0.04]}, "conductivity_mass_in_electron_masses": {"300 K": [3.3, 3.3, 3.5, 4.6], "600 K": [5.6, 5.6, 5.7, 6.6], "900 K": [8.2, 8.2, 8.3, 9.2]}, "seebeck_mass_in_electron_masses": {"300 K": [3.9, 3.9, 3.9, 4.2], "600 K": [4.0, 4.0, 4.0, 3.9], "900 K": [3.9, 3.9, 3.9, 3.8]}, "highest_power_factor_over_relaxation_time_1e10_W_per_m_K2_s": {"300 K": 8.7, "600 K": 13, "900 K": 15}, "doping_at_that_power_factor_per_cm3": {"300 K": 5e+20, "600 K": 9e+20, "900 K": 1e+21}, "seebeck_coefficient_at_that_power_factor_microvolt_per_K": {"300 K": 159, "600 K": 185, "900 K": 220}, "gap_of_these_bands_eV": 4.24}, "structure": {"cell": {"a": 9.466, "b": 11.902, "c": 5.842}, "sites": [["La", "4a", 0, 0.1034, 0], ["La", "8b", 0.1958, 0.3934, 0.0432], ["In", "4a", 0, 0.314, 0.5678], ["O", "4a", 0, 0.2823, 0.2256], ["O", "4a", 0, 0.4681, 0.734], ["O", "8b", 0.1594, 0.0135, 0.2732], ["O", "8b", 0.1595, 0.2365, 0.7569]], "relaxed_in": "r²SCAN", "starting_structure": "a calculated one from the Alexandria database"}, "ground_state": {"method": "r²SCAN", "program": "dft", "energy_above_hull_meV_per_atom": 29, "magnetic_order": "none"}, "notes_on_the_results": {"notes": ["The bands are r²SCAN's, corrected by a fit to HSE06's own levels at 38 k-points. Near the edges the fit misses a point that is left out of it by about 4 meV, on average.", "The bands have a gap of 4.24 eV, against a gap of 3.26 eV in r²SCAN with spin–orbit coupling. HSE06 places f bands only roughly, so these results would be unreliable if the narrow f bands of La lay near a band edge, which this calculation doesn't tell.", "Within 0.3 eV of their top, the valence bands have maxima at a point near k = (0.06, 0.56, 0) (2 valleys, in one spin–orbit branch), at the zone-boundary point k = (0.5, 0.5, 0) (2 valleys, in one spin–orbit branch, 0.03 eV lower), at the zone-boundary point k = (0, 1, 0.5) (one valley, shared by 2 bands, 0.11 eV lower), at the zone-boundary point k = (0, 1, 0) (one valley, in one spin–orbit branch, 0.24 eV lower) and further off at other points. Here k is in the reciprocal axes of the conventional cell. Valleys with a barrier of under 15 meV between them count as one. Where the coupling parts the spins, a valley that is named for a point may lie beside it.", "The highest power factor is sought among the dopings of 10¹⁷ to 10²¹ per cm³ that give the coefficient the carriers' own sign, and leave the Fermi level within 0.5 eV of the gap. At 900 K it is still rising at one of those limits."], "on_the_method": {"known_error": "In our only tests with gaps over 1 eV in r²SCAN, on three oxides and TiCoSb, whose gaps reach 2.2 eV, it fell short of all 14 measured coefficients, typically by a third."}}, "run_times": {"this_property": ["r²SCAN+SOC single point with band energies, 5 runs (20 atoms, 32 k-points): from 31 s (bands at 8 k-points) to 2.0 min (bands at 86 k-points) on 16 vCPUs (AMD EPYC), summing to 4.8 min.", "Gaussian-process model of a hybrid's correction to the bands, 3 runs: 1 to 2 s each on 4 vCPUs (AMD EPYC), summing to 4 s.", "HSE06+SOC single point with band energies, 5 runs (20 atoms, 3×3×3 k-mesh, bands at 6 k-points, light settings): 3.4 to 3.8 min each on 32 vCPUs (AMD EPYC), summing to 18 min.", "BoltzTraP2, band interpolation and Boltzmann transport (20 atoms, 40 bands, 109 irreducible k-points): 9 s on 4 vCPUs (AMD EPYC).", "BoltzTraP2, band interpolation and search for valleys (20 atoms, 40 bands, 109 irreducible k-points): 3 s on 4 vCPUs (AMD EPYC).", "Together these used 11 vCPU-hours."]}}